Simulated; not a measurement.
{"series": "The residual resistivity of Mo3Al (A15) with Al on sites of Mo", "what_changes": "their number", "about": "These values are gathered from the members' own records, and the series may have further members that aren't given here. A pair of members is compared in the methods that have both. The methods disagree on it if two put it in opposite orders, each by more than any stated margin, and it's otherwise too close to tell if one is within that margin. Signs are counted likewise. A percentage is null where the mean size is within the margin. Agreement between methods doesn't show that they're right.", "quantities": [{"quantity": "the residual resistivity, in µΩ·cm", "methods_and_checks": ["The Kubo–Greenwood formula on plane-wave DFT in VASP, with our own extrapolation from an added scattering rate η to none, in three random supercells of about 200 sites, with their atoms at rest after relaxations by a learned potential and then PBEsol. The cells' scatter leaves a value unsure by several per cent or more, in all the methods alike, so close members' order is unsure. We didn't calculate whether a crystal would hold so much disorder. We compared about 680 of our results with about 3 defects for each 100 sites, in PBEsol, with the dilute limit by another method and program, which they needn't match exactly. In hosts with ample carriers, about 530 defects with no spin gave a median of 0.99 times that limit, with four fifths between 0.78 and 1.22 times, and all between 0.3 and 2.5. Another 70 weak scatterers, whose limit is under 5 µΩ·cm, gave 0.8 to 2.3 times, and 34 that were run with spin 0.2 to 1.9. In semimetals and other hosts with few carriers, 46 gave 0.1 to 3.3 times. That leaves out the cases that we call unresolved and ten whose guests lay in another place, and no larger amount was compared. The functionals share these errors, so their spread is no bound on them. This method narrowly passed its lab check on crystals. r²SCAN (or PBEsol, for three with moments) was off by a factor of 1.32 on average, where our limit for passing is 1.35, against the measured residual resistivities of 21 crystals with 2 to 26% of vacancies or solutes. It gave 0.6 to 1.3 times the measured value, but 3.5 times for one nitride whose perfect crystal is unstable. It put in the right order all ten pairs that differ only in amount, and whose measured values differ by over 20%. None had interstitials or exchanged atoms, and none was of NiAl, TiN, Ru, Mo, Rh or Ir."], "members": [{"member": "3.1 for each 100 of all its sites, which is 4% of its Mo sites", "r²SCAN": 104.0, "PBEsol": 105.0, "LDA": 105.0}, {"member": "6.2 for each 100 of all its sites, which is 8% of its Mo sites", "r²SCAN": 129.0, "PBEsol": 128.0, "LDA": 128.0}, {"member": "12.0 for each 100 of all its sites, which is 16% of its Mo sites", "r²SCAN": 150.0, "PBEsol": 148.0, "LDA": 147.0}], "agreement": {"margin": 2.0, "all methods": {"on_each_member's_sign": {"agree": 3, "disagree": 0}, "on_each_pair's_order": {"agree": 3, "disagree": 0}}, "PBEsol against r²SCAN": {"on_each_member's_sign": {"agree": 3, "disagree": 0}, "on_each_pair's_order": {"agree": 3, "disagree": 0}, "mean_difference": -0.667, "mean_absolute_difference_as_percent_of_the_mean_size": 1.0, "mean_absolute_difference_in_changes_between_members_as_percent_of_their_mean_size": 6.5}, "LDA against r²SCAN": {"on_each_member's_sign": {"agree": 3, "disagree": 0}, "on_each_pair's_order": {"agree": 3, "disagree": 0}, "mean_difference": -1.0, "mean_absolute_difference_as_percent_of_the_mean_size": 1.3, "mean_absolute_difference_in_changes_between_members_as_percent_of_their_mean_size": 8.7}}}]}